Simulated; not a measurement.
{"formula": "CuFe2S3", "space_group": "Pnma", "property": "the elastic constants, and the bulk, shear and Young's moduli", "method": {"name": "small strains, starting from the crystal as relaxed in PBEsol", "program": "our DFT code", "run_in": "PBEsol", "as_run": ["Our DFT code strained the relaxed crystal, in PBEsol."], "by_quantity": ["bulk modulus: PBEsol, Hill's mean"], "in_general": "The cell is strained slightly along each independent direction, its atoms are relaxed, and the elastic constants are read from the stresses, in the ground state's own method and magnetic order. The moduli are Hill's means for a dense polycrystal at 0 K. They say how a perfect crystal gives at first, and nothing of when it yields or breaks. Our DFT code, VASP or ABINIT gives the forces and stresses, and our own scripts fit the constants to them. Outside our DFT code they also relax the atoms, and they correct VASP's stress for its cutoff.", "caveats": ["The ground state's runs didn't search the filling of the open d or f shell, so a state of lower energy, perhaps with a gap, may have been missed."]}, "notes": ["Our DFT code strained the relaxed crystal, in PBEsol."], "caution": "Some of these results are doubtful; see the notes after them.", "values": {"bulk_modulus_in_GPa": 65, "shear_modulus_in_GPa": 30, "Young's_modulus_in_GPa": 78}, "structure": {"cell": {"a": 5.876, "b": 9.617, "c": 6.308}, "sites": [["Cu", "4c", 0.2525, 0.25, 0.0609], ["Fe", "8d", 0.1375, 0.0992, 0.5464], ["S", "4c", 0.3629, 0.25, 0.4013], ["S", "8d", 0.2, 0.5702, 0.3391]], "relaxed_in": "PBEsol", "starting_structure": "a measured one from the Crystallography Open Database"}, "notes_on_the_results": {"notes": ["Elastic constants in GPa (atoms relaxed under strains of about 2%, x along a and y in the plane of a and b): C₁₁ = 138, C₁₂ = 25.2, C₁₃ = 43.6, C₂₂ = 77.5, C₂₃ = 75.0, C₃₃ = 124, C₄₄ = 34.5, C₅₅ = 43.0, C₆₆ = 29.1.", "A polycrystal, by Hill's mean: bulk modulus 65.2 GPa, shear modulus 30.0 GPa, Young's modulus 78.0 GPa, Poisson's ratio 0.30.", "The constants are rough, as the moments change abruptly under strain.", "A strain moves atoms by up to 0.07 Å, so a constant may depend on the strain's size."], "on_the_method": {"caveats": ["The constants are rough, as the moments change abruptly under strain."]}}, "run_times": {"this_calculation": ["Our DFT code, PBEsol relaxation in a fixed cell for the elastic constants, 8 runs (24 atoms, 540 k-points, spin-polarised): from 4.6 min (3 steps) to 69 min (7 steps) on 16 vCPUs, summing to 4.6 h.", "Our DFT code, PBEsol single point for the elastic constants (24 atoms, 540 k-points, spin-polarised): 2.5 min on 16 vCPUs (AMD EPYC).", "Together these used 74 vCPU-hours."]}}